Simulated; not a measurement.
{"material": "amorphous Al₀.₅Hf₀.₅O₁.₅N₀.₁₇ on Si", "family": "amorphous insulators on silicon, germanium and other cubic channels", "design": {"channel": "Si", "host": "Hf", "guest": "Al", "share": 0.5, "nitrogen": 0.1}, "what": "one periodic stack of amorphous Al₀.₅Hf₀.₅O₁.₅N₀.₁₇ and Si(001), with two interfaces", "formula": "Al23Hf23N9O83Si88", "method": "A stack is periodic, with two abrupt interfaces on Si(001), and has no native oxide, interlayer, hydrogen or fixed charge. The insulator has just enough extra anions to take the electrons of the faces' cut bonds. The insulator was melted and quenched between the faces by the learned potential PET-MAD, with every mass set to 25 u, under restraints that keep the channel whole, its back bonds free of anions, the anions apart and the film unpolarised. Then r²SCAN relaxed it for up to about eight steps at one k-point, with the channel's inner planes held, and lined up the two sides by the potentials at their atoms. The insulator's edges are medians over 6 cells of the glass alone, which PET-MAD quenched and r²SCAN relaxed. They are from PBE0 with 1/ε∞ of exact exchange, in one snapshot of PET-MAD's zero-point and 300 K vibrations. The channel's edges are HSE06's at r²SCAN's lattice, with the valence edge raised as spin–orbit coupling raises r²SCAN's. The code is our DFT code, but for the channel's lattice and spin–orbit shift and the glass's ε∞, which are VASP's.", "check_against_measurements": {"summary": "This method failed its check, against internal photoemission from one group on 12 channels and photoemission from seven groups on silicon. Between channels, a change in the insulator's conduction edge over the channel's valence edge was 0.68 eV off (root mean square), where 0.5 was allowed and predicting no change gives 0.70. A change of insulator was 0.69 eV off for electrons, against 0.64, and 0.87 for holes, against 0.92. Without silica, both were about twice as far off as predicting no change. Against internal photoemission, the conduction edges of insulators other than silica lay 0.5 eV too low on silicon, on average, and 0.5 eV too high on germanium. Barriers for holes were 0.7 eV too high on average, and Al₂O₃'s and HfO₂'s on silicon 0.9 to 2.3 eV too high. Nine of the alloy channels weren't compared, SiGe among them. The channel's gap, which the barrier for electrons subtracts, is unchecked, as are the density, the permittivity and the bonds.", "properties": {}}, "caveats": ["The potential feels no long-range field, and it sets where the ions near the interface end up, and so the interface's dipole. Melting eight pairs again in r²SCAN moved their mean barriers by up to 0.7 eV, and the standard errors leave that out.", "A stack has a gap if r²SCAN gives it over 0.3 eV at its one k-point. The others are averaged in, and the mean is unsound if they are the majority.", "By our own rule, a cell is partly crystallised if its cations' strongest Bragg peak is over half a perfect crystal's. Glassy ones have 0.15 to 0.4 of it, and some lie between.", "The hybrid's gaps of these glasses can miss those of real films by about 2 eV either way. Silica's is 9.9 eV against a measured 8.9 (Afanas'ev and Stesmans, 2000)."], "against_photoemission": "This very pair wasn't compared. In the check's Al₂Hf₂O₇ on Si, the insulator's conduction edge over the channel's valence edge is 0.76 eV below one group's measured value, and the barrier for holes is 1.77 eV above one group's measured value. Nitrogen moves the valence edge, and this design may miss by another amount.", "this_stack": {"electron_barrier_ev": 1.152, "hole_barrier_ev": 3.479, "r2scan_gap_at_one_k_point_ev": 1.113}, "mean_of_all_stacks": {"electron_barrier_ev": 1.439, "hole_barrier_ev": 3.192, "percent_with_a_gap": 100.0}, "partly_crystallised": false, "strongest_bragg_peak_of_the_cations": 0.246, "mean_atom_of_the_channel_faces": {"bonds_to_insulator_anions": 2.0, "bonds_to_insulator_cations": 0.0, "bonds_along_the_face": 0.0, "share_with_under_four_bonds": 0.0}, "largest_force_left_ev_angstrom": 0.033, "quench_ps": 13.8, "structure_from_learned_potential": {"lattice_angstrom": [[10.88, 0.0, 0.0], [0.0, 10.88, 0.0], [0.0, 0.0, 30.32]], "sites_fractional": [["Si", 0.9863, 0.9732, 0.4401], ["Si", 0.2609, 0.2736, 0.4475], ["Si", 0.0097, 0.5641, 0.4572], ["Si", 0.2559, 0.7307, 0.4559], ["Si", 0.5214, 0.0306, 0.4454], ["Si", 0.7421, 0.2264, 0.4481], ["Si", 0.4778, 0.473, 0.4474], ["Si", 0.7867, 0.7943, 0.4572], ["Si", 0.1083, 0.3893, 0.4112], ["Si", 0.3742, 0.1343, 0.4021], ["Si", 0.1425, 0.8653, 0.4038], ["Si", 0.3726, 0.618, 0.4042], ["Si", 0.6256, 0.3679, 0.4047], ["Si", 0.8695, 0.1151, 0.3997], ["Si", 0.6307, 0.8778, 0.4072], ["Si", 0.8723, 0.6437, 0.4054], ["Si", 0.999, 0.253, 0.3613], ["Si", 0.2523, 0.0009, 0.3589], ["Si", 0.0046, 0.7531, 0.3587], ["Si", 0.2432, 0.4964, 0.3605], ["Si", 0.5021, 0.2529, 0.3572], ["Si", 0.7432, 0.9963, 0.3567], ["Si", 0.5008, 0.7496, 0.3618], ["Si", 0.7514, 0.5028, 0.3618], ["Si", 0.125, 0.125, 0.314], ["Si", 0.375, 0.375, 0.314], ["Si", 0.125, 0.625, 0.314], ["Si", 0.375, 0.875, 0.314], ["Si", 0.625, 0.125, 0.314], ["Si", 0.875, 0.375, 0.314], ["Si", 0.625, 0.625, 0.314], ["Si", 0.875, 0.875, 0.314], ["Si", 0.0, 0.0, 0.2691], ["Si", 0.25, 0.25, 0.2691], ["Si", 0.0, 0.5, 0.2691], ["Si", 0.25, 0.75, 0.2691], ["Si", 0.5, 0.0, 0.2691], ["Si", 0.75, 0.25, 0.2691], ["Si", 0.5, 0.5, 0.2691], ["Si", 0.75, 0.75, 0.2691], ["Si", 0.125, 0.375, 0.2243], ["Si", 0.375, 0.125, 0.2243], ["Si", 0.125, 0.875, 0.2243], ["Si", 0.375, 0.625, 0.2243], ["Si", 0.625, 0.375, 0.2243], ["Si", 0.875, 0.125, 0.2243], ["Si", 0.625, 0.875, 0.2243], ["Si", 0.875, 0.625, 0.2243], ["Si", 0.0, 0.25, 0.1794], ["Si", 0.25, 0.0, 0.1794], ["Si", 0.0, 0.75, 0.1794], ["Si", 0.25, 0.5, 0.1794], ["Si", 0.5, 0.25, 0.1794], ["Si", 0.75, 0.0, 0.1794], ["Si", 0.5, 0.75, 0.1794], ["Si", 0.75, 0.5, 0.1794], ["Si", 0.125, 0.125, 0.1346], ["Si", 0.375, 0.375, 0.1346], ["Si", 0.125, 0.625, 0.1346], ["Si", 0.375, 0.875, 0.1346], ["Si", 0.625, 0.125, 0.1346], ["Si", 0.875, 0.375, 0.1346], ["Si", 0.625, 0.625, 0.1346], ["Si", 0.875, 0.875, 0.1346], ["Si", 0.0025, 0.9988, 0.0878], ["Si", 0.2518, 0.2503, 0.0902], ["Si", 0.0012, 0.4949, 0.0891], ["Si", 0.2543, 0.7536, 0.0877], ["Si", 0.4976, 0.999, 0.0897], ["Si", 0.7517, 0.253, 0.0858], ["Si", 0.5031, 0.4982, 0.0861], ["Si", 0.7535, 0.7475, 0.0916], ["Si", 0.1326, 0.3732, 0.0435], ["Si", 0.3766, 0.1302, 0.0449], ["Si", 0.1304, 0.8786, 0.041], ["Si", 0.3835, 0.6328, 0.0413], ["Si", 0.6282, 0.3772, 0.0362], ["Si", 0.8833, 0.1265, 0.0411], ["Si", 0.6329, 0.8757, 0.0484], ["Si", 0.8722, 0.6207, 0.0464], ["Si", 0.0283, 0.2343, 0.9962], ["Si", 0.2401, 0.0283, 0.9973], ["Si", 0.0168, 0.7236, 0.0042], ["Si", 0.2352, 0.5234, 0.0009], ["Si", 0.5197, 0.2206, 0.9949], ["Si", 0.7335, 0.0148, 0.0017], ["Si", 0.5416, 0.7374, 0.9993], ["Si", 0.7428, 0.5261, 0.9927], ["O", 0.3702, 0.8243, 0.7263], ["O", 0.251, 0.0913, 0.723], ["O", 0.3248, 0.4719, 0.8503], ["O", 0.603, 0.1994, 0.5954], ["O", 0.5237, 0.057, 0.7494], ["O", 0.1883, 0.722, 0.8479], ["Hf", 0.061, 0.7975, 0.9051], ["Al", 0.5061, 0.8544, 0.6185], ["O", 0.419, 0.5889, 0.5667], ["Al", 0.4864, 0.9283, 0.7146], ["O", 0.7952, 0.2705, 0.7031], ["O", 0.7594, 0.9453, 0.9558], ["O", 0.3547, 0.8403, 0.5918], ["O", 0.9728, 0.3925, 0.5572], ["O", 0.7661, 0.9205, 0.8127], ["Hf", 0.042, 0.6624, 0.8082], ["O", 0.9602, 0.765, 0.957], ["O", 0.001, 0.13, 0.5522], ["O", 0.0702, 0.9752, 0.905], ["O", 0.2568, 0.5138, 0.7251], ["Hf", 0.163, 0.9279, 0.7459], ["O", 0.0684, 0.5696, 0.8987], ["Hf", 0.6071, 0.0202, 0.8192], ["Al", 0.6676, 0.1624, 0.7273], ["O", 0.9037, 0.5381, 0.494], ["O", 0.3528, 0.338, 0.5714], ["Hf", 0.4003, 0.1098, 0.8992], ["O", 0.7905, 0.3569, 0.8427], ["O", 0.8827, 0.5678, 0.8429], ["O", 0.0599, 0.0871, 0.463], ["O", 0.554, 0.8942, 0.5589], ["N", 0.9388, 0.8501, 0.5801], ["O", 0.3271, 0.988, 0.9551], ["O", 0.697, 0.7639, 0.8904], ["O", 0.8491, 0.2435, 0.6224], ["O", 0.402, 0.709, 0.8839], ["Al", 0.284, 0.6823, 0.7282], ["O", 0.4719, 0.976, 0.659], ["N", 0.6707, 0.6128, 0.7967], ["Hf", 0.4739, 0.1539, 0.6399], ["Al", 0.6476, 0.8866, 0.9211], ["N", 0.1191, 0.6669, 0.4776], ["Al", 0.9277, 0.3434, 0.7271], ["O", 0.5133, 0.8232, 0.9534], ["O", 0.4827, 0.7045, 0.6452], ["O", 0.0146, 0.9764, 0.7738], ["Al", 0.9788, 0.2657, 0.5871], ["O", 0.7605, 0.0175, 0.5553], ["Al", 0.3664, 0.2163, 0.5351], ["O", 0.1125, 0.4899, 0.7976], ["O", 0.7203, 0.5411, 0.6675], ["Hf", 0.3551, 0.1581, 0.7775], ["O", 0.6293, 0.1188, 0.9905], ["Hf", 0.3151, 0.4459, 0.7866], ["N", 0.358, 0.7809, 0.4967], ["Al", 0.9098, 0.0187, 0.5769], ["O", 0.9059, 0.6917, 0.7655], ["Hf", 0.691, 0.3419, 0.6422], ["O", 0.2876, 0.4891, 0.9524], ["Al", 0.9284, 0.9584, 0.8222], ["O", 0.8151, 0.4868, 0.9474], ["O", 0.1194, 0.2424, 0.6137], ["O", 0.3093, 0.2268, 0.6533], ["Hf", 0.0714, 0.7941, 0.5297], ["O", 0.7609, 0.0413, 0.6973], ["O", 0.2376, 0.1765, 0.8881], ["O", 0.3858, 0.6365, 0.7772], ["O", 0.2811, 0.9681, 0.7955], ["O", 0.5249, 0.8481, 0.8069], ["Al", 0.8433, 0.4157, 0.5258], ["O", 0.2251, 0.7555, 0.9351], ["Hf", 0.7773, 0.7398, 0.8362], ["Al", 0.1554, 0.5291, 0.6808], ["O", 0.2375, 0.2061, 0.5003], ["O", 0.8327, 0.4598, 0.7522], ["O", 0.7002, 0.7667, 0.5023], ["Hf", 0.9295, 0.4533, 0.8971], ["O", 0.432, 0.3195, 0.7663], ["O", 0.714, 0.4129, 0.5631], ["Al", 0.843, 0.2215, 0.817], ["O", 0.6377, 0.6315, 0.9817], ["O", 0.2118, 0.684, 0.6729], ["Hf", 0.5118, 0.6938, 0.5219], ["O", 0.1505, 0.6995, 0.5752], ["Al", 0.1188, 0.0959, 0.5141], ["O", 0.5158, 0.2567, 0.5186], ["Al", 0.7783, 0.4847, 0.8059], ["Hf", 0.3425, 0.8131, 0.8304], ["Hf", 0.5933, 0.0896, 0.5394], ["O", 0.3961, 0.0818, 0.5671], ["O", 0.4556, 0.0137, 0.4943], ["O", 0.1129, 0.6096, 0.9963], ["Hf", 0.0652, 0.1542, 0.9012], ["O", 0.0021, 0.4846, 0.6943], ["O", 0.6446, 0.1122, 0.4682], ["Al", 0.746, 0.8812, 0.6827], ["N", 0.5414, 0.5297, 0.4943], ["Al", 0.2507, 0.3371, 0.6148], ["O", 0.4567, 0.1351, 0.8337], ["O", 0.8028, 0.2921, 0.4899], ["O", 0.2209, 0.4844, 0.6309], ["Al", 0.6019, 0.6002, 0.631], ["N", 0.8809, 0.7812, 0.6772], ["O", 0.3633, 0.3773, 0.4621], ["O", 0.6223, 0.8298, 0.7181], ["Al", 0.3633, 0.8354, 0.9264], ["O", 0.9212, 0.1065, 0.8489], ["N", 0.9147, 0.8729, 0.4768], ["Hf", 0.2974, 0.6675, 0.6102], ["O", 0.6511, 0.6653, 0.5794], ["O", 0.1325, 0.129, 0.9766], ["O", 0.5929, 0.0067, 0.8855], ["Al", 0.9864, 0.8713, 0.6445], ["Al", 0.3562, 0.922, 0.5375], ["O", 0.5445, 0.4486, 0.6216], ["O", 0.032, 0.3202, 0.8653], ["O", 0.1184, 0.9375, 0.6753], ["Al", 0.8705, 0.1468, 0.6713], ["Hf", 0.5524, 0.7096, 0.7653], ["O", 0.675, 0.8696, 0.6295], ["Hf", 0.8637, 0.6127, 0.7084], ["O", 0.4632, 0.2256, 0.9452], ["N", 0.957, 0.8042, 0.8468], ["O", 0.7149, 0.1582, 0.7866], ["Hf", 0.1503, 0.1244, 0.6683], ["O", 0.9604, 0.2742, 0.7795], ["O", 0.1592, 0.7441, 0.7603], ["N", 0.5783, 0.2376, 0.6822], ["O", 0.9848, 0.2803, 0.9461], ["Hf", 0.2651, 0.5825, 0.8966], ["O", 0.9442, 0.035, 0.6351], ["O", 0.2185, 0.2729, 0.7947], ["O", 0.1839, 0.9514, 0.5301], ["Hf", 0.5328, 0.4231, 0.5528], ["Al", 0.0803, 0.3367, 0.8111], ["O", 0.3582, 0.9331, 0.8784], ["Hf", 0.7445, 0.8228, 0.5678], ["O", 0.0125, 0.2106, 0.6962]]}, "structure_after_r2scan": {"lattice_angstrom": [[10.88, 0.0, 0.0], [0.0, 10.88, 0.0], [0.0, 0.0, 30.32]], "sites_fractional": [["Si", 0.9833, 0.9681, 0.4416], ["Si", 0.2633, 0.2709, 0.447], ["Si", 0.0087, 0.5567, 0.4568], ["Si", 0.2542, 0.7247, 0.4559], ["Si", 0.5193, 0.0266, 0.445], ["Si", 0.7418, 0.2201, 0.4479], ["Si", 0.4795, 0.4672, 0.4471], ["Si", 0.7843, 0.7882, 0.4563], ["Si", 0.1076, 0.3853, 0.4122], ["Si", 0.3742, 0.1317, 0.4019], ["Si", 0.1423, 0.8641, 0.4057], ["Si", 0.3731, 0.6136, 0.4046], ["Si", 0.6281, 0.3647, 0.4049], ["Si", 0.8698, 0.1099, 0.4], ["Si", 0.6288, 0.8741, 0.4072], ["Si", 0.8731, 0.6402, 0.4055], ["Si", 0.9982, 0.2505, 0.3614], ["Si", 0.2504, 0.9983, 0.3592], ["Si", 0.0042, 0.7532, 0.3589], ["Si", 0.2423, 0.4936, 0.3605], ["Si", 0.5023, 0.252, 0.3572], ["Si", 0.7414, 0.9948, 0.3566], ["Si", 0.4992, 0.7472, 0.3614], ["Si", 0.7519, 0.502, 0.3614], ["Si", 0.125, 0.125, 0.314], ["Si", 0.375, 0.375, 0.314], ["Si", 0.125, 0.625, 0.314], ["Si", 0.375, 0.875, 0.314], ["Si", 0.625, 0.125, 0.314], ["Si", 0.875, 0.375, 0.314], ["Si", 0.625, 0.625, 0.314], ["Si", 0.875, 0.875, 0.314], ["Si", 0.0, 0.0, 0.2691], ["Si", 0.25, 0.25, 0.2691], ["Si", 0.0, 0.5, 0.2691], ["Si", 0.25, 0.75, 0.2691], ["Si", 0.5, 0.0, 0.2691], ["Si", 0.75, 0.25, 0.2691], ["Si", 0.5, 0.5, 0.2691], ["Si", 0.75, 0.75, 0.2691], ["Si", 0.125, 0.375, 0.2243], ["Si", 0.375, 0.125, 0.2243], ["Si", 0.125, 0.875, 0.2243], ["Si", 0.375, 0.625, 0.2243], ["Si", 0.625, 0.375, 0.2243], ["Si", 0.875, 0.125, 0.2243], ["Si", 0.625, 0.875, 0.2243], ["Si", 0.875, 0.625, 0.2243], ["Si", 0.0, 0.25, 0.1794], ["Si", 0.25, 0.0, 0.1794], ["Si", 0.0, 0.75, 0.1794], ["Si", 0.25, 0.5, 0.1794], ["Si", 0.5, 0.25, 0.1794], ["Si", 0.75, 0.0, 0.1794], ["Si", 0.5, 0.75, 0.1794], ["Si", 0.75, 0.5, 0.1794], ["Si", 0.125, 0.125, 0.1346], ["Si", 0.375, 0.375, 0.1346], ["Si", 0.125, 0.625, 0.1346], ["Si", 0.375, 0.875, 0.1346], ["Si", 0.625, 0.125, 0.1346], ["Si", 0.875, 0.375, 0.1346], ["Si", 0.625, 0.625, 0.1346], ["Si", 0.875, 0.875, 0.1346], ["Si", 0.002, 0.9992, 0.0883], ["Si", 0.251, 0.2502, 0.0904], ["Si", 0.0004, 0.4951, 0.0895], ["Si", 0.2535, 0.7539, 0.0883], ["Si", 0.4965, 0.9995, 0.0903], ["Si", 0.75, 0.2532, 0.0861], ["Si", 0.503, 0.4986, 0.0864], ["Si", 0.7524, 0.7477, 0.0919], ["Si", 0.1307, 0.3727, 0.0439], ["Si", 0.3742, 0.1287, 0.0452], ["Si", 0.1284, 0.8778, 0.0417], ["Si", 0.3821, 0.6332, 0.0421], ["Si", 0.6256, 0.3766, 0.0361], ["Si", 0.8807, 0.1252, 0.0418], ["Si", 0.6305, 0.8757, 0.0493], ["Si", 0.8706, 0.6202, 0.047], ["Si", 0.0257, 0.2328, 0.9978], ["Si", 0.2373, 0.0268, 0.9982], ["Si", 0.0155, 0.7225, 0.0055], ["Si", 0.2337, 0.5233, 0.0024], ["Si", 0.5168, 0.2182, 0.9959], ["Si", 0.731, 0.0134, 0.0027], ["Si", 0.5399, 0.7376, 0.0005], ["Si", 0.7409, 0.5264, 0.994], ["O", 0.3748, 0.8171, 0.7271], ["O", 0.2455, 0.0903, 0.7241], ["O", 0.3223, 0.4693, 0.8517], ["O", 0.6035, 0.1927, 0.5955], ["O", 0.5216, 0.0511, 0.7493], ["O", 0.184, 0.7204, 0.8491], ["Hf", 0.0574, 0.7959, 0.9064], ["Al", 0.5126, 0.8466, 0.6178], ["O", 0.4177, 0.5806, 0.567], ["Al", 0.4882, 0.9229, 0.7138], ["O", 0.7933, 0.2652, 0.7031], ["O", 0.7557, 0.9438, 0.9566], ["O", 0.362, 0.8331, 0.5906], ["O", 0.971, 0.3868, 0.5568], ["O", 0.7631, 0.9173, 0.8135], ["Hf", 0.0391, 0.6595, 0.8089], ["O", 0.9579, 0.7641, 0.9585], ["O", 0.0078, 0.1245, 0.5548], ["O", 0.0641, 0.9733, 0.906], ["O", 0.2576, 0.512, 0.7267], ["Hf", 0.1595, 0.9257, 0.7468], ["O", 0.0636, 0.5658, 0.8992], ["Hf", 0.6031, 0.0163, 0.8194], ["Al", 0.6666, 0.1562, 0.7267], ["O", 0.9008, 0.5297, 0.493], ["O", 0.3535, 0.3274, 0.5723], ["Hf", 0.396, 0.1061, 0.8996], ["O", 0.7871, 0.3543, 0.8427], ["O", 0.8781, 0.565, 0.8433], ["O", 0.0498, 0.0841, 0.4657], ["O", 0.5612, 0.8939, 0.5595], ["N", 0.9413, 0.8449, 0.5807], ["O", 0.322, 0.9853, 0.9554], ["O", 0.6946, 0.7625, 0.891], ["O", 0.8497, 0.2373, 0.6227], ["O", 0.3978, 0.7057, 0.8848], ["Al", 0.2818, 0.6799, 0.7292], ["O", 0.475, 0.9688, 0.6582], ["N", 0.6672, 0.6107, 0.7966], ["Hf", 0.4719, 0.1451, 0.6385], ["Al", 0.6445, 0.885, 0.9218], ["N", 0.1181, 0.6586, 0.4785], ["Al", 0.9256, 0.3382, 0.7275], ["O", 0.51, 0.8221, 0.9542], ["O", 0.4848, 0.6982, 0.6455], ["O", 0.0122, 0.9728, 0.7753], ["Al", 0.9787, 0.2618, 0.5874], ["O", 0.7649, 0.0146, 0.5555], ["Al", 0.3679, 0.2087, 0.5346], ["O", 0.1114, 0.4866, 0.7994], ["O", 0.7228, 0.5349, 0.6667], ["Hf", 0.3537, 0.1558, 0.7774], ["O", 0.6277, 0.1179, 0.9915], ["Hf", 0.3135, 0.4431, 0.7883], ["N", 0.3549, 0.7741, 0.4976], ["Al", 0.9129, 0.0132, 0.5777], ["O", 0.9056, 0.6843, 0.7656], ["Hf", 0.6892, 0.3332, 0.6415], ["O", 0.286, 0.489, 0.9537], ["Al", 0.9245, 0.955, 0.8234], ["O", 0.8119, 0.4877, 0.948], ["O", 0.1154, 0.2457, 0.6168], ["O", 0.3081, 0.2179, 0.6536], ["Hf", 0.0736, 0.788, 0.529], ["O", 0.7612, 0.0357, 0.6973], ["O", 0.2326, 0.171, 0.8887], ["O", 0.3822, 0.6353, 0.7802], ["O", 0.2798, 0.9629, 0.7958], ["O", 0.5239, 0.8434, 0.8077], ["Al", 0.8416, 0.4082, 0.5252], ["O", 0.2214, 0.7532, 0.9358], ["Hf", 0.7733, 0.7369, 0.8368], ["Al", 0.1587, 0.5244, 0.6814], ["O", 0.2391, 0.2003, 0.4996], ["O", 0.8298, 0.4553, 0.7522], ["O", 0.6984, 0.7576, 0.5019], ["Hf", 0.9242, 0.4497, 0.8976], ["O", 0.4309, 0.3175, 0.7676], ["O", 0.7139, 0.4075, 0.5637], ["Al", 0.8398, 0.2186, 0.8172], ["O", 0.6368, 0.6332, 0.9828], ["O", 0.2116, 0.68, 0.6737], ["Hf", 0.5097, 0.6864, 0.5216], ["O", 0.1532, 0.6993, 0.5766], ["Al", 0.12, 0.0918, 0.5144], ["O", 0.5165, 0.2503, 0.5189], ["Al", 0.7749, 0.4821, 0.8057], ["Hf", 0.3399, 0.8076, 0.831], ["Hf", 0.597, 0.0831, 0.5387], ["O", 0.3954, 0.0749, 0.5672], ["O", 0.4562, 0.007, 0.4945], ["O", 0.1115, 0.6092, 0.9967], ["Hf", 0.0605, 0.1521, 0.9027], ["O", 0.005, 0.4787, 0.6954], ["O", 0.6436, 0.1057, 0.4677], ["Al", 0.7485, 0.8748, 0.6826], ["N", 0.5414, 0.5232, 0.4948], ["Al", 0.2519, 0.3313, 0.6156], ["O", 0.4519, 0.1299, 0.8337], ["O", 0.7982, 0.281, 0.4917], ["O", 0.2282, 0.4792, 0.6324], ["Al", 0.6032, 0.5935, 0.6304], ["N", 0.8849, 0.7756, 0.6783], ["O", 0.3651, 0.3731, 0.4631], ["O", 0.6241, 0.8259, 0.7185], ["Al", 0.3596, 0.8325, 0.927], ["O", 0.9168, 0.1037, 0.8495], ["N", 0.9103, 0.8666, 0.4779], ["Hf", 0.3006, 0.6624, 0.6105], ["O", 0.6476, 0.663, 0.5791], ["O", 0.1293, 0.1273, 0.9777], ["O", 0.59, 0.0038, 0.8857], ["Al", 0.99, 0.8634, 0.6442], ["Al", 0.3553, 0.9169, 0.5367], ["O", 0.5449, 0.4423, 0.6216], ["O", 0.0291, 0.3173, 0.8663], ["O", 0.1209, 0.9316, 0.6758], ["Al", 0.8702, 0.1413, 0.6716], ["Hf", 0.5484, 0.707, 0.7651], ["O", 0.6803, 0.8611, 0.6293], ["Hf", 0.8655, 0.6064, 0.7077], ["O", 0.4593, 0.2207, 0.9459], ["N", 0.9534, 0.8004, 0.8476], ["O", 0.7125, 0.154, 0.7863], ["Hf", 0.1467, 0.1192, 0.6686], ["O", 0.9585, 0.2718, 0.7804], ["O", 0.1585, 0.7424, 0.7615], ["N", 0.5756, 0.2285, 0.6815], ["O", 0.9799, 0.278, 0.9476], ["Hf", 0.2603, 0.5794, 0.8978], ["O", 0.9481, 0.0298, 0.6362], ["O", 0.217, 0.2697, 0.7957], ["O", 0.1845, 0.9468, 0.5303], ["Hf", 0.5327, 0.4159, 0.5525], ["Al", 0.0785, 0.3332, 0.8122], ["O", 0.3552, 0.9289, 0.8789], ["Hf", 0.7469, 0.8177, 0.5657], ["O", 0.0105, 0.2045, 0.6979]]}, "definitions": "The barrier for holes is the channel's valence edge less the insulator's, and that for electrons is the insulator's conduction edge less the channel's. By our own rule, the glass's valence edge passes over one filled level for every 20 anions, which in oxides usually puts it 0.2 to 0.7 eV under the highest, and with nitrogen can put it further. Its conduction edge passes over up to as many empty levels that are spread over fewer than ten atoms.", "run_times": ["r²SCAN and HSE06 on the channel's crystal in our DFT code (8 atoms): 26 s on 16 vCPUs (Intel Xeon).", "melt, quench and vibrations of the glass with PET-MAD, 6 runs (112 atoms): 1,191 to 1,265 s each on 4 vCPUs (Intel Xeon).", "r²SCAN relaxation of the glass in our DFT code, 6 runs (112 atoms): 150 to 450 s each on 16 vCPUs (AMD EPYC).", "levels of the glass in our DFT code, once with HSE06 and twice with dielectric-dependent PBE0, 6 runs (112 atoms): 351 to 1,227 s each on 16 vCPUs (AMD EPYC, Intel Xeon).", "melt and quench of the insulator on the channel with PET-MAD, 10 runs (226 atoms): 551 to 1,450 s each on 16 vCPUs (AMD EPYC, Intel Xeon).", "r²SCAN relaxation of the stack in our DFT code, 10 runs (226 atoms): 124 to 373 s each on 16 vCPUs (AMD EPYC, Intel Xeon)."]}